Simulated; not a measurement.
{"formula": "Pd2HfGa", "space_group": "Fm-3m", "property": "relaxed structure and ground state", "method": {"name": "OFR2", "program": "VASP 6.6.1", "in_general": "The crystal is relaxed with density functional theory in VASP, a plane-wave PAW code, using OFR2, a meta-GGA functional that takes the density's Laplacian in place of the orbitals' kinetic energy, with spin. DFT starts from a learned potential's guess (PET-MAD or PET-OMat) where that lies near the starting structure, and from the starting structure too where the guess goes far. A few collinear magnetic orders are tried wherever a moment survives, and the relaxation keeps the starting symmetry unless such an order lowers it. All this is at 0 K, for perfectly ordered crystals, without zero-point energy, spin–orbit coupling, a Hubbard U or long-range dispersion forces. VASP gives the energies, forces and stresses, and our own optimiser moves the atoms and the cell, with the stress corrected for the finite cutoff. In our tests 14 of 17 magnets with up to four atoms gave a result, for 4 to 38 core-hours each, and most larger ones hadn't after three hours on 16 CPUs. Its stress missed its energy's slope by enough to move the volumes of elemental H, Mn and Fe by 4 to 5%, and its forces on Zr were noisy by up to 0.08 eV/Å. Two elements that it doesn't take here converged in it to energies that seem too low by over 0.1 eV per atom, and a compound could do the same.", "caveats": ["In our tests this functional took one or more elements, which it isn't run on, to energies that seem too low by over 0.1 eV per atom. A compound could do the same."]}, "structure": {"cell": {"a": 6.343}, "sites": [["Pd", "8c", 0.25, 0.25, 0.25], ["Hf", "4a", 0, 0, 0], ["Ga", "4b", 0.5, 0.5, 0.5]], "relaxed_in": "OFR2", "starting_structure": "a calculated one from the Alexandria database", "before_relaxation": {"space_group": "Fm-3m", "cell": {"a": 6.421}, "sites": [["Pd", "8c", 0.25, 0.25, 0.25], ["Hf", "4a", 0, 0, 0], ["Ga", "4b", 0.5, 0.5, 0.5]]}}, "values": {"volume_Å3_per_atom": 15.95, "density_g_per_cm3": 12.0, "formation_energy_eV_per_atom": -0.724, "band_gap_eV": 0.0, "magnetic_order": "none"}, "notes_on_the_results": {"notes": ["Relaxed Pd₂HfGa: space group Fm-3m, 4 atoms in the primitive cell, 15.95 Å³ per atom, 12.00 g/cm³", "Neighbours: Pd has 4 Ga at 2.75 Å, 4 Hf at 2.75 Å and 6 Pd at 3.17 Å. Hf has 8 Pd at 2.75 Å and 6 Ga at 3.17 Å. Ga has 8 Pd at 2.75 Å and 6 Hf at 3.17 Å.", "Formation energy: −0.724 eV per atom, from fcc Pd (space group Fm-3m, ferromagnetic in OFR2, unlike the real metal), hcp Hf (space group P6_3/mmc) and α-Ga (space group Cmce).", "Magnetism: no moments. No lower state came from starting with parallel spins.", "Band gap (OFR2): none, so it is a metal. The density of states at the Fermi level, averaged over about 0.1 eV, is 0.56 per eV per atom."]}, "run_times": {"this_calculation": ["The learned potential PET-MAD, first guess at the structure, which DFT may not use (4 atoms): 13 s on 4 vCPUs (Intel Xeon).", "VASP, OFR2 single point, 3 runs (4 atoms, light settings): from 38 s (7×7×7 k-mesh) to 64 s (7×7×7 k-mesh, spin-polarised) on 4 vCPUs, summing to 2.7 min.", "The learned potential PET-OMat, finite-difference Hessian to precondition DFT's relaxation, 2 runs (4 atoms): 7 to 8 s each on 4 vCPUs (Intel Xeon).", "VASP, OFR2 relaxation (4 atoms, 7×7×7 k-mesh, 3 steps): 2.8 min on 4 vCPUs (AMD EPYC).", "VASP, OFR2 relaxation (4 atoms, 12×12×12 k-mesh, 3 steps): 1.7 min on 16 vCPUs (Intel Xeon).", "VASP, OFR2 single point with band energies (4 atoms, 9×9×9 k-mesh, bands at 72 k-points): 2.7 min on 4 vCPUs (AMD EPYC).", "Together these used 62 vCPU-minutes."]}}